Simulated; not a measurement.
{"formula": "Ba3CaF8", "space_group": "I4/mmm", "property": "lattice thermal conductivity", "of": {"temperature_K": 600}, "method": {"name": "the phonons' Boltzmann equation with three-phonon, four-phonon and isotope scattering, and wave-like tunnelling between branches, on forces from r²SCAN", "program": "The DFT code, phono3py 4.13 and FourPhonon 1.3, with our own scripts for the force constants", "known_error": "In our tests near 300 K, some in PBEsol, crystals that were too anharmonic for this method or had imaginary modes came out at 0.3 to 4 times the measured value."}, "notes": ["Ba and Ca are ordered here on sites with like surroundings, over which a real sample may mix them at random. The conductivity is the ordered model's. Scattering by disorder is left out, so the disordered alloy's may be several times lower, above all where it mixes unlike masses.", "An element's sites are numbered in the order in which the structure lists them.", "Wavevectors q are in the reciprocal axes of the conventional cell.", "The remaining notes are on the crystal's structure and ground state.", "The gap of a halide in r²SCAN is typically 25 to 35% too narrow, by our tests."], "caution": "Some of these results are doubtful; see the notes after them.", "values": {"conductivity_W_per_m_K": null}, "structure": {"cell": {"a": 6.019, "c": 11.979}, "sites": [["Ba", "2a", 0, 0, 0], ["Ba", "4d", 0, 0.5, 0.25], ["Ca", "2b", 0, 0, 0.5], ["F", "16m", 0.2343, 0.2343, 0.382]], "relaxed_in": "r²SCAN", "starting_structure": "a calculated one from the Alexandria database"}, "ground_state": {"method": "r²SCAN", "program": "dft", "energy_above_hull_meV_per_atom": 38, "magnetic_order": "none"}, "notes_on_the_results": {"notes": ["The conductivity isn't settled, since in displacements as large as thermal motion's at 600 K the cubic forces are 31.2% of the harmonic ones, and we trust force constants of the lattice at rest only up to 30%. The fitted force constants give no imaginary phonon.", "Its phonons' widths are on average 12.3% of their frequencies, where we trust this perturbation theory only up to 8%. Without four-phonon scattering, whose calculated rates are unsure once they are so high, the mean width would be 8.0%. The solution itself came to 1.30 W/(m K), as a mean over directions. That and the figures below may be far off, and count as no values. In our tests, crystals that were too anharmonic mostly came out at 0.4 to 0.9 times their measured conductivities, but CuI at 4 times. The force constants were fitted to the forces in 76 randomly displaced supercells, with Born charges found by perturbation theory with r²SCAN.", "By direction, the solution came to 1.32 W/(m K) in the plane of a and b, and 1.25 along c.", "The heat capacity is 2.24 MJ/(m³ K). In displacements as large as classical thermal motion's, the cubic forces are 31% of the harmonic ones. The strongest bonds set that figure, which says little of a loosely held atom. Over all the modes, most of which carry little heat, the phonons' widths are on average 12.3% of their frequencies, and would be 8.0% without four-phonon scattering. Four-phonon collisions make 17% of the scattering of those that carry the heat.", "Half of the heat is carried by phonons below 40 cm⁻¹, and nine tenths below 108, in a spectrum that reaches 370. Half is carried by free paths of over 12 nm, in modes that hold 0.50% of the heat capacity. Half is carried by phonons that are faster than 2.3 km/s, and half by those that live longer than 4.8 ps. These medians follow whichever modes still carry the heat, so more scattering can raise them.", "By frequency, 48% of the heat is carried below 40 cm⁻¹, and from there, in steps of 20 cm⁻¹, the shares are 22, 11, 7, 4, 2, 0 and 1%, with 5% above 180. By branch, counted from the lowest at each wavevector, the first 6 carry 16, 33, 32, 3, 2 and 2%, and the other 30 together 11%.", "These are the 8 modes with the largest shares of the heat on this mesh of 810 wavevectors, each with its number of equivalent wavevectors, its frequency, speed and lifetime, and their joint share: branch 3 at q = (1/9, 0, 0), ×4, 29 cm⁻¹, 4.7 km/s, 22 ps, 9.4%; branch 2 at q = (1/9, 0, 1/5), ×8, 21 cm⁻¹, 2.5 km/s, 39 ps, 7.5%; branch 2 at q = (1/9, 1/9, 0), ×4, 22 cm⁻¹, 2.4 km/s, 45 ps, 4.4%; branch 3 at q = (0, 0, 1/5), ×2, 26 cm⁻¹, 4.7 km/s, 22 ps, 4.2%; branch 3 at q = (1/9, 0, 1/5), ×8, 38 cm⁻¹, 4.5 km/s, 6.2 ps, 4.0%; branch 2 at q = (1/9, 1/9, 1/5), ×8, 25 cm⁻¹, 2.3 km/s, 14 ps, 2.2%; branch 3 at q = (1/9, 1/9, 0), ×4, 40 cm⁻¹, 4.5 km/s, 5.2 ps, 1.7%; branch 1 at q = (1/9, 1/9, 1/5), ×8, 25 cm⁻¹, 2.3 km/s, 11 ps, 1.7%. The modes nearest Γ also stand for the longer waves that the mesh misses, so their shares, and those of the lowest frequencies, depend on the mesh. The four-phonon rates are sampled at random, so the lifetime and share of a mode that is scattered mostly that way can be far off.", "It would be 16% higher without four-phonon scattering, the same with one isotope of each element, and the same by relaxation times. Tunnelling between modes gives 29% of it, or 0.38 W/(m K), which is left out of the shares of the heat above. Our own correction for the longest sound waves, which phono3py's mesh samples poorly, gives 11% of the conductivity. In grains of 100 nm, whose walls scatter every phonon, it is 1.09 W/(m K), or 84% as much. That includes 0.38 W/(m K) of tunnelling, which was calculated again with the walls' scattering added to the modes' widths. Of the heat in those grains, tunnelling aside, half is carried below 49 cm⁻¹ and nine tenths below 121, and the lowest three branches carry 76%. With tunnelling, the conductivity within such a grain is 1.11 W/(m K) along a, 1.11 along b and 1.05 along c. Tunnelling isn't calculated again for the mean values without four-phonon scattering and with one isotope of each element, but is held at 0.38 W/(m K).", "By the fitted force constants, the lowest optical mode at Γ is 101 cm⁻¹, with 51% of its kinetic energy on F and 49% on Ba (49% on Ba2); and the lowest mode of the waves that double the cell, at the zone-boundary point q = (0, 0, 1), is 57 cm⁻¹, moving the atoms mostly perpendicular to c, with 79% of its kinetic energy on Ba (79% on Ba2) and 21% on F. A mode can be low because its atoms are heavy, so these shares needn't show which atom is held most loosely.", "At 600 K its phonons are strongly damped. Heat then also shifts their frequencies, which is left out, and can change the value by a third or more.", "A separate calculation of its harmonic spectrum, by frozen waves, found no imaginary mode at its own wavevectors."]}, "run_times": {"this_property": ["Drawing of randomly displaced supercells: 1 s on 4 vCPUs (AMD EPYC).", "r²SCAN single point, 56 runs: from 4 s (60 atoms, 4 k-points) to 14 s (60 atoms, 9 k-points) on 16 vCPUs (AMD EPYC), summing to 7.0 min.", "r²SCAN single point, 24 runs: from 6 s (36 atoms, 4 k-points) to 17 s (48 atoms, 4 k-points) on 4 vCPUs (AMD EPYC), summing to 5.1 min.", "r²SCAN DFPT permittivity and Born charges with their ground state (12 atoms, 75 k-points, further k-points of its own for the field's response): 10 s on 16 vCPUs (AMD EPYC).", "phono3py and FourPhonon, phonon Boltzmann transport with three-phonon scattering and randomly sampled four-phonon processes, after a fit of force constants to given forces (12 atoms, 810 three-phonon q-points): 4.0 min on 16 vCPUs (AMD EPYC).", "Together these used 3.3 vCPU-hours."]}}